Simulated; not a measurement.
{"formula": "CaLaCu10", "space_group": "Pmmm", "property": "Bader charges", "method": {"name": "r²SCAN, with Bader's analysis of the density", "program": "our DFT code", "known_error": "In our tests on over 100 crystals, our DFT code's and VASP's mean charges of an element differed by 0.01 e in the median, and by about 0.3 e at most, in perchlorates, where our DFT code's match a calculation with all the electrons."}, "notes": ["A Bader charge is not an oxidation state: in a salt it's usually smaller, and in an alloy it also counts how the atoms share the space.", "Our own script averages the atoms' charges, and gives any maximum of the density on a bond between two like atoms of a non-metal or metalloid to those atoms.", "Electrons between the atoms, as in an electride, count as an atom's unless the density has a maximum there."], "values": {"mean_charges_e": {"Ca": 1.4, "La": 1.47, "Cu": -0.29}, "mean_basin_volumes_Å3": {"Ca": 13.2, "La": 20.8, "Cu": 14.7}}, "structure": {"cell": {"a": 4.028, "b": 5.106, "c": 8.813}, "sites": [["Ca", "1a", 0, 0, 0], ["La", "1g", 0, 0.5, 0.5], ["Cu", "1d", 0.5, 0, 0.5], ["Cu", "1f", 0.5, 0.5, 0], ["Cu", "2q", 0, 0, 0.3282], ["Cu", "2r", 0, 0.5, 0.1619], ["Cu", "4v", 0.5, 0.2497, 0.2476]], "relaxed_in": "r²SCAN", "starting_structure": "a calculated one from the Alexandria database"}, "ground_state": {"method": "r²SCAN", "program": "our DFT code", "energy_above_hull_meV_per_atom": 0, "magnetic_order": "none"}, "run_times": {"this_property": ["Our DFT code, r²SCAN single point with Bader charges (12 atoms, 480 k-points): 1.7 min on 4 vCPUs (Intel Xeon)."]}}